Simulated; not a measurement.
{"formula": "FeC6N6H4", "space_group": "P2_1/c", "property": "electric field gradients and quadrupole couplings", "method": {"name": "r²SCAN+rVV10", "program": "dft", "known_error": "In our tests on 74 crystals, 83 quadrupole couplings of various elements lay typically 10% from the measured ones, and within 25% four times in five, though small ones can be far off."}, "notes": ["The gradients are for atoms at rest. Vzz is the tensor's principal value of largest size. A coupling is the size of eQVzz/h, for the isotope's tabulated quadrupole moment Q (Stone, IAEA, INDC(NDS)-0833, 2021). A site's number counts its element's sites in the structure's order.", "Our tests had no ²H, and no ¹⁴N in a molecule. Where water or a CH₃, NH₃ or NH₄ group turns, a measured coupling is an average, and can be far smaller.", "The remaining notes are on the crystal's structure and ground state.", "In a crystal of molecules, the gap in r²SCAN+rVV10 was typically 35 to 45% narrower than by G₀W₀ in our tests."], "caution": "Some of these results are doubtful; see the notes after them.", "structure": {"cell": {"a": 6.114, "b": 10.764, "c": 6.944, "beta": 104.78}, "sites": [["Fe", "2a", 0, 0, 0], ["C", "4e", 0.1419, 0.051, 0.8071], ["C", "4e", 0.1708, 0.645, 0.5338], ["C", "4e", 0.2266, 0.0741, 0.2026], ["N", "4e", 0.2291, 0.0809, 0.6848], ["N", "4e", 0.2811, 0.7339, 0.5558], ["N", "4e", 0.3642, 0.1165, 0.3345], ["H", "4e", 0.2908, 0.098, 0.5621], ["H", "4e", 0.4157, 0.7009, 0.094]], "relaxed_in": "r²SCAN+rVV10", "starting_structure": "a measured one from the Crystallography Open Database"}, "values": {"sites": {"Fe": {"Vzz_1e21_V_per_m2": -1.15, "asymmetry": 0.99}, "C1": {"Vzz_1e21_V_per_m2": -6.13, "asymmetry": 0.02}, "C2": {"Vzz_1e21_V_per_m2": -6.24, "asymmetry": 0.03}, "C3": {"Vzz_1e21_V_per_m2": -6.24, "asymmetry": 0.14}, "N1": {"Vzz_1e21_V_per_m2": 0.45, "asymmetry": 0.81, "Vzz_axis": "at 27° to the line to its nearest atom, an H", "isotope": "14N", "quadrupole_coupling_size_MHz": 0.221, "highest_NQR_line_MHz": 0.21}, "N2": {"Vzz_1e21_V_per_m2": -1.07, "asymmetry": 0.07, "Vzz_axis": "at 37° to the line to its nearest atom, an H", "isotope": "14N", "quadrupole_coupling_size_MHz": 0.531, "highest_NQR_line_MHz": 0.407}, "N3": {"Vzz_1e21_V_per_m2": -5.43, "asymmetry": 0.02, "Vzz_axis": "towards a neighbouring C", "isotope": "14N", "quadrupole_coupling_size_MHz": 2.68, "highest_NQR_line_MHz": 2.03}, "H1": {"Vzz_1e21_V_per_m2": 2.76, "asymmetry": 0.01, "isotope": "2H", "quadrupole_coupling_size_MHz": 0.19, "highest_NQR_line_MHz": 0.143}, "H2": {"Vzz_1e21_V_per_m2": 1.99, "asymmetry": 0.01, "isotope": "2H", "quadrupole_coupling_size_MHz": 0.138, "highest_NQR_line_MHz": 0.104}}}, "ground_state": {"method": "r²SCAN+rVV10", "program": "dft", "energy_above_hull_meV_per_atom": 376, "magnetic_order": "none"}, "notes_on_the_results": {"notes": ["By Löwdin's projections, N1's p orbital along the axis of Vzz holds 1.32 electrons, and the two across it 1.33 each on average; N2's p orbital along the axis of Vzz holds 1.34 electrons, and the two across it 1.32 each on average; N3's p orbital along the axis of Vzz holds 1.43 electrons, and the two across it 1.24 each on average. These counts move charge from anions to cations, so they compare only between sites with like neighbours, and to about 0.03 electron. In our tests an imbalance of under 0.2 electron followed the gradient poorly.", "Where the asymmetry is near 1, Vzz's sign and axis say little.", "The remaining notes are on the crystal's structure and ground state.", "Its volume ends 5% smaller than in the measured structure from which it began. The calculation leaves out thermal and zero-point expansion."]}, "run_times": {"this_property": ["r²SCAN+rVV10 single point with electric field gradients (34 atoms, 90 k-points): 17 s on 16 vCPUs (AMD EPYC).", "r²SCAN+rVV10 single point (34 atoms, 90 k-points): 25 s on 16 vCPUs (AMD EPYC).", "Together these used 11 vCPU-minutes."]}}